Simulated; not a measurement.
{"property": "capture of carriers at a defect's level", "host": "α-quartz SiO₂", "formula": "SiO2", "space_group": "P3_221", "defect": "Zr on a site of Si next to an interstitial O", "symbol": "Zr_Si–O_i", "level": "(-1/-2)", "method": "Every value is calculated by DFT, and not measured, in our plane-wave PAW DFT code. Each is under its method's name: the screened hybrid HSE06; DD-r²SCAN, which is r²SCAN with a share of 1/ε∞ = 0.417 of unscreened exact exchange; the middle-range hybrid HISS; or plain r²SCAN, whose gap is too narrow. The cell has 144 sites, on r²SCAN's lattice, with one mean-value k-point and smooth cutoffs centred on 510 eV (HSE06 and HISS) and 540 eV (DD-r²SCAN and r²SCAN). Each charge's start came from a search of many sites, shapes and spins in r²SCAN and HSE06, on an earlier build. HSE06 relaxed those starts. To find two states that a downhill path joins, one charge's structure is then given the other charge and relaxed. Each method relaxed both states at those spins, and followed each along the line through the minima, with closed shells kept unpolarised. Lower electronic states were searched for at both minima's structures, and not at the other points. The points take a looser SCF tolerance than the default, which moved a test's energy by under 0.2 meV. Where the carrier leaves its orbital on the defect, the difference of the two curves is extended as a straight line. Levels have Kumagai and Oba's correction (Phys. Rev. B 89, 195205), and count from that method's own band edges. The ions beyond the cell are added, as a second vibration that a point charge displaces, to the relaxation energies, Huang–Rhys factors, light, barriers and cross-sections. Cross-sections follow Alkauskas, Yan and Van de Walle (Phys. Rev. B 90, 075202), on each method's anharmonic curves. All take HSE06's electron–phonon coupling with the bands within 26 meV of the edge, uncorrected for the cell's charge, and a point charge's Sommerfeld factor at HSE06's harmonic mean mass. That analysis is by our own code. There is no spin–orbit coupling, dispersion term, vibrational entropy or narrowing of the gap by vibrations.", "lab_check": {"result": "This kind missed most of the marks that were set before it was compared with measurements. Only its levels passed. The figures are HSE06's, mostly for Si, Ge and GaN, and no gate oxide or silicon nitride was checked.", "levels": "Passed in HSE06 and DD-r²SCAN, and missed in the other two. 55 of 57 were found, and missed by 0.13 eV on average (10% of the gap), and by up to 0.67. DD-r²SCAN's missed by 0.13, HISS's by 0.18 and r²SCAN's by 0.28. Differences within a host missed by 0.14 eV, which is 90% of their mean size, though those over 0.2 eV had the right sign in 93% of pairs. The only three in oxides (Ga₂O₃ and ZnO) were all about 0.4 eV too shallow (34 to 71% of their depth). HSE06's gaps of GaN and AlN are 8% too narrow, and the other hybrids' 5 to 16% too wide. Oxides' gaps may be further off.", "relaxation_energies": "Missed. 20 were too large by 0.17 eV on average (53% of the measured mean), as an offset and not a factor, and the other hybrids' were larger still. In GaN about 0.07 eV of that comes from how the measured ones are defined. Changes within a host were good to 28%, and those over 0.1 eV had the right sign in 96% of pairs. Ten phonon energies were 37% too low, largely as they leave out the ions beyond the cell.", "light": "Missed. All 16 energies were too low, by 0.45 eV on average (17%; DD-r²SCAN's missed by 12% and HISS's by 11%) and by up to 1.3 in ZnO, though changes over 0.2 eV within a host all had the right sign. Ten widths in GaN were within 11% on average, but their order was unreliable.", "cross_sections": "Missed badly. 30 of 44 got a value. The 16 that release under three times their relaxation energy were off by a median factor of 10, and by up to 10⁵. The other 14 were off by a median factor of about 6,000, and by up to 10¹⁰ or more, nearly all too low, as were all 7 at attractive centres.", "barriers": "Missed. The cross-sections' own had a value for only 11, which missed by 0.02 eV on average, or as much as their size. Of the 16 classical barriers on the curves, 8 were under 0.1 eV, and the rest were 0.12 to 2.3 eV. So a high barrier or a small cross-section here doesn't show that the real capture is slow."}, "known_error": "A random sample, of 69 levels of 25 defects, was repeated in HSE06 in a cell about twice as large, at one k-point. In gaps over 2 eV the levels moved by 0.3% of the gap on average, the relaxation energies by 1.5% of their mean and the barriers by 5% of theirs. In narrower gaps those were 1.3%, 7% and 27%, the last mostly in a few cases. Cross-sections typically moved under twofold, but at worst by over 10⁵ (in Ge). By the later, fuller set of those repeats, about one in nine distances between the minima, and one in seven Huang–Rhys factors, moved by 10% or more. Searching 26 crossings in all coordinates changed their barriers by about 20% of their mean, and lowered 5 by over 0.1 eV. In a small cell, VASP's HSE06 repeated 172 sums of the two relaxation energies to 0.3% of their mean in the wider gaps, and to 0.5% in the narrower. In one more it ended in another electronic state, and was 55% higher. A barrier that rests on an extended curve is rough. Searching 61 defects again, with three times the random moves, found a lower state at 7 of their 183 stable charges (4%).", "definitions": "Q is the mass-weighted distance along the straight line from the higher charge's minimum (x = 0) to the lower's (x = 1). A charge's relaxation energy is its energy at the other's structure above its own minimum. Its phonon energy is from the cell's curvature along Q about that minimum, and its Huang–Rhys factor counts the phonons in its relaxation. A barrier on the curves is the least classical energy at which the two states meet, with the carrier at its band's edge. Tunnelling or a crossing off the line can make a real activation energy far lower, and a repulsive centre's field adds to it. Marcus's is (released − λ)²/4λ, for the mean relaxation energy λ, where the two are within twofold. A capture is inverted if it releases more than the final charge's relaxation energy. Light's energies are vertical ones, between the level and that band's edge. They're given where they lie in the gap and both charges keep the carrier on the defect, and don't show that it glows. A width is at half height, for a Gaussian. It takes one vibration along the line for all those in the cell, and so is narrower than they would give wherever soft and stiff ones both take part. A cross-section is for direct capture by many phonons alone, into one final structure, and is the coefficient over √(3kT/m), with the density-of-states mass. It leaves out capture through excited or hydrogen-like states, other vibrations, Auger capture and light, so a real one can be far larger. The carrier is taken to be in its band, though many oxides trap holes by themselves. A host's atom between the sites, with an empty site beside it, has sometimes just swung aside by about 1 Å, with its bonds whole. A small v is a vacancy.", "notes_with_values_in_HSE06_unless_they_name_another_method": ["Some of these results are doubtful; see the notes after them."], "band_gap_eV": {"HSE06": 7.82, "DD-r²SCAN": 10.58, "HISS": 8.97, "r²SCAN": 6.61}, "level_above_valence_band_eV": {"HSE06": 4.11, "DD-r²SCAN": 5.98, "HISS": 4.81, "r²SCAN": 3.31}, "distance_between_the_minima_u½Å": {"HSE06": 3.69, "DD-r²SCAN": 3.49, "HISS": 3.52, "r²SCAN": 3.75}, "longest_move_of_an_atom_Å": {"HSE06": 0.49, "DD-r²SCAN": 0.4, "HISS": 0.43, "r²SCAN": 0.52}, "part_of_each_relaxation_energy_from_ions_beyond_the_cell_eV": 0.33, "states": [{"charge": -1, "net_spin_μB": 1, "structure_in_HSE06": "One O lies between the sites, with 1 Si at 1.58 Å and 1 Zr at 1.97 Å. A 2-fold site of O is empty, 1.05 Å from the O, 1.33 Å from the Zr and 1.56 Å from the O.", "relaxation_energy_eV": {"HSE06": 1.72, "DD-r²SCAN": 2.04, "HISS": 1.96, "r²SCAN": 1.42}, "phonon_energy_meV": {"HSE06": 31, "DD-r²SCAN": 33, "HISS": 33, "r²SCAN": 29}, "Huang_Rhys_factor": {"HSE06": 48.0, "DD-r²SCAN": 54.0, "HISS": 52.0, "r²SCAN": 41.0}}, {"charge": -2, "net_spin_μB": 0, "structure_in_HSE06": "One O lies between the sites, with 1 Si at 1.56 Å and 1 Zr at 2.02 Å. One O lies between the sites, with 2 Si at 1.61 to 1.64 Å. One Zr lies 0.54 Å from a 4-fold site of Si, with 5 O at 1.95 to 2.03 Å. One O lies between the sites, with 1 Si at 1.71 Å and 1 Zr at 1.95 Å. A 2-fold site of O is empty, 1.50 Å from the O, 1.07 Å from the O and 3.43 Å from the Zr. A 2-fold site of O is empty, 1.35 Å from the O, 3.50 Å from the O and 1.18 Å from the Zr. The two empty sites are 2.65 Å apart.", "relaxation_energy_eV": {"HSE06": 2.08, "DD-r²SCAN": 2.22, "HISS": 2.18, "r²SCAN": 1.96}, "phonon_energy_meV": {"HSE06": 36, "DD-r²SCAN": 40, "HISS": 39, "r²SCAN": 34}, "Huang_Rhys_factor": {"HSE06": 51.0, "DD-r²SCAN": 50.0, "HISS": 51.0, "r²SCAN": 51.0}}], "electron_capture": {"reaction": "Zr_Si–O_i(-1) + e⁻ → Zr_Si–O_i(-2)", "centre": "repulsive", "energy_released_eV": {"HSE06": 3.71, "DD-r²SCAN": 4.6, "HISS": 4.17, "r²SCAN": 3.3}, "Marcus's_barrier_eV": {"HSE06": 0.43, "DD-r²SCAN": 0.72, "HISS": 0.53, "r²SCAN": 0.38}, "emitted_light_eV": {"HSE06": 1.63, "DD-r²SCAN": 2.38, "HISS": 1.98, "r²SCAN": 1.34}, "its_width_at_0_K_eV": {"HSE06": 0.72, "DD-r²SCAN": 0.75, "HISS": 0.75, "r²SCAN": 0.71}, "absorbed_light_that_frees_the_carrier_eV": {"HSE06": 5.43, "DD-r²SCAN": 6.63, "HISS": 6.13, "r²SCAN": 4.72}, "doubts_on_the_cross_section": "With the coupling at Zr_Si–O_i(-1) instead, HSE06 gives 2.3e-24 cm². A point charge overstates the repulsion of so heavy or weakly screened a carrier.", "direct_multiphonon_cross_section_at_300_K_cm²": {"HSE06": 1.3e-22, "DD-r²SCAN": "under 1e-24", "HISS": 5.4e-24, "r²SCAN": 1.4e-21}, "in_HSE06": {"coupling_eV_per_u½Å": 0.025, "coupling_taken_at": "Zr_Si–O_i(-2)", "Sommerfeld_factor_at_300_K": 3.5e-05, "coefficient_at_300_K_cm³_per_s": 2.2e-15, "cross_section_cm²": {"150 K": 1.1e-24, "450 K": 2.3e-21}, "its_activation_energy_near_300_K_eV": 0.18}}, "hole_capture": {"reaction": "Zr_Si–O_i(-2) + h⁺ → Zr_Si–O_i(-1)", "centre": "attractive", "energy_released_eV": {"HSE06": 4.11, "DD-r²SCAN": 5.98, "HISS": 4.81, "r²SCAN": 3.31}, "barrier_rests_on_an_extended_curve_in": "HSE06, DD-r²SCAN and HISS", "barrier_on_the_curves_eV": {"DD-r²SCAN": "over 2.5", "HISS": "1.3 to 2.2, by where the extension begins", "r²SCAN": "not found, as the level stops moving"}, "Marcus's_barrier_eV": {"HSE06": 0.64, "DD-r²SCAN": 1.75, "HISS": 0.9, "r²SCAN": 0.39}, "emitted_light_eV": {"HSE06": 2.39, "DD-r²SCAN": 3.95, "HISS": 2.85, "r²SCAN": 1.89}, "its_width_at_0_K_eV": {"HSE06": 0.62, "DD-r²SCAN": 0.73, "HISS": 0.7, "r²SCAN": 0.55}, "absorbed_light_that_frees_the_carrier_eV": {"HSE06": 6.19, "DD-r²SCAN": 8.2, "HISS": 6.99, "r²SCAN": 5.27}, "doubts_on_the_cross_section": "An attractive centre often captures much faster through its hydrogen-like states.", "direct_multiphonon_cross_section_at_300_K_cm²": {"HSE06": 1.8e-21, "DD-r²SCAN": "under 1e-24"}, "in_HSE06": {"coupling_eV_per_u½Å": 0.014, "coupling_taken_at": "Zr_Si–O_i(-1)", "Sommerfeld_factor_at_300_K": 130.0, "coefficient_at_300_K_cm³_per_s": 1e-14, "cross_section_cm²": {"150 K": 6.3e-22, "450 K": 8.9e-21}, "its_activation_energy_near_300_K_eV": 0.08}}, "agreement_between_methods": {"the_level_lies": {"in the gap's upper half": "HSE06, DD-r²SCAN, HISS and r²SCAN"}, "the_lower_barrier_on_the_curves_is": {"the electron's": "HSE06 and DD-r²SCAN"}, "the_electron's_capture_is": {"inverted": "HSE06, DD-r²SCAN, HISS and r²SCAN"}, "the_hole's_capture_is": {"inverted": "HSE06, DD-r²SCAN, HISS and r²SCAN"}, "range_of_λ_among_the_hybrids_as_percent_of_its_mean": 11}, "atoms_in_HSE06": {"orbital_that_takes_the_carrier": "By Löwdin's projections at x = 0.4 and one k-point, which can make like atoms differ, it has 73% on O2 (mostly p), 10% on O1 (mostly p) and 8% on O6 (mostly p), and 0% on the half of the atoms that is furthest from the defect.", "columns": "atom | place at x = 0, in Å from the defect's middle | move to x = 1, in Å | moments at x = 0 and 1, in μB | Bader charges likewise", "nearest_atoms": ["O1 | 0.40 1.01 -0.52 | -0.27 0.29 -0.29 | 0.09 0.00 | -1.48 -1.55", "Zr1 | -1.09 0.10 0.40 | 0.15 -0.04 -0.04 | 0.00 0.00 | 2.75 2.75", "O2 | 0.65 -1.16 0.44 | 0.05 0.18 0.09 | 0.77 0.00 | -0.90 -1.48", "Si1 | 1.39 0.87 -1.74 | -0.10 0.05 -0.04 | 0.01 0.00 | 3.34 3.33", "Si2 | 1.83 -1.54 1.81 | -0.08 0.03 -0.05 | 0.01 0.00 | 3.35 3.35", "O3 | -1.33 1.42 1.81 | 0.08 -0.05 0.00 | 0.00 0.00 | -1.50 -1.53", "O4 | -2.39 0.62 -0.97 | -0.01 -0.10 -0.01 | 0.00 0.00 | -1.52 -1.56", "O5 | -2.03 -1.52 1.04 | -0.08 0.06 -0.03 | 0.01 0.00 | -1.54 -1.57", "O6 | 1.11 -3.03 1.59 | 0.06 -0.06 0.03 | 0.09 0.00 | -1.62 -1.67", "O7 | 3.04 -0.98 0.84 | 0.06 -0.04 0.04 | 0.01 0.00 | -1.66 -1.67", "O8 | 1.05 2.10 -2.73 | 0.11 -0.04 -0.22 | 0.00 0.00 | -1.67 -1.67"]}, "curves_in_HSE06": {"columns": "x | Q in u½Å | the cell's energy in eV above its own minimum, of Zr_Si–O_i(-1) | of Zr_Si–O_i(-2). Brackets mark a point that the curve leaves out, as one charge's electrons are changing their state there or before it, and a dash one that wasn't obtained.", "points": ["-1.23 | -4.52 | 2.608 | 7.754", "-0.92 | -3.38 | 1.412 | 5.892", "-0.61 | -2.27 | 0.614 | 4.276", "-0.31 | -1.14 | 0.149 | 2.886", "0.00 | 0.00 | 0.000 | 1.746", "0.20 | 0.74 | 0.059 | 1.150", "0.40 | 1.48 | 0.234 | 0.668", "0.60 | 2.21 | 0.518 | 0.308", "0.80 | 2.95 | 0.909 | 0.080", "1.00 | 3.69 | 1.391 | 0.000", "1.27 | 4.68 | (2.059) | 0.157", "1.52 | 5.60 | – | 0.617", "1.77 | 6.52 | – | 1.414", "2.02 | 7.47 | – | 2.610"]}, "host_crystal": {"primitive_cell_Å": ["4.9192 0.0000 0.0000", "-2.4596 4.2602 0.0000", "0.0000 0.0000 5.4160"], "supercell_matrix": [[-2, 1, 0], [-2, -3, 0], [2, 1, 2]], "nearest_image_Å": 13, "means_over_directions_in_r²SCAN": {"optical_permittivity": 2.4, "static_permittivity": 4.5, "mean_longitudinal_optical_phonon_meV": 124}, "masses_of_one_band_and_valley_in_HSE06": {"electron": {"density_of_states": 0.49, "harmonic_mean": 0.49}, "hole": {"density_of_states": 4.2, "harmonic_mean": 3.0}}}, "notes_on_the_results": {"notes_with_values_in_HSE06_unless_they_name_another_method": ["This Zr_Si–O_i(-1) lies 0.14 eV above the lowest that was found at that charge, and so is metastable. The level between the two charges' lowest states is at 4.25 eV from the valence band's edge.", "In HISS the range of the hole's barrier includes an extension from a point at which two orbitals seem to mix, which tends to be too high.", "In r²SCAN the level stops moving along the line before it reaches the valence band. An excited state, which an extended curve may follow, or other motions could still take it there, so this doesn't show that holes are captured slowly.", "A level that involves a strongly relaxed state can depend on the cell. "]}, "run_times": ["HSE06 relaxation and search for lower electronic states in our DFT code, 4 runs (145 atoms): 18 to 25 s each on one H100.", "HSE06 in our DFT code: both charges' relaxations, the points of both curves, and the searches for lower electronic states (145 atoms): 119 s on one H100.", "HSE06 relaxation of the perfect supercell, and band edges in the primitive cell, in our DFT code (144 atoms): 15 s on one H200.", "HSE06 electron–phonon couplings with the band edges in our DFT code (145 atoms): 108 s on one H100.", "DD-r²SCAN in our DFT code: both charges' relaxations, the points of both curves, and the searches for lower electronic states (145 atoms): 218 s on one H100.", "DD-r²SCAN relaxation of the perfect supercell, and band edges in the primitive cell, in our DFT code (144 atoms): 14 s on one H200.", "HISS in our DFT code: both charges' relaxations, the points of both curves, and the searches for lower electronic states (145 atoms): 172 s on one H100.", "HISS relaxation of the perfect supercell, and band edges in the primitive cell, in our DFT code (144 atoms): 24 s on one H200.", "r²SCAN in our DFT code: both charges' relaxations, the points of both curves, and the searches for lower electronic states (145 atoms): 563 s on 32 vCPUs (AMD EPYC 9755).", "r²SCAN relaxation of the perfect supercell, and band edges in the primitive cell, in our DFT code (144 atoms): 10 s on 32 vCPUs (AMD EPYC)."]}